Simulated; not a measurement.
{"series": "Guests put into the same voids of amorphous Ta₅₀C₂₅N₂₅, in which only the guest changes", "guest": "Ag", "host": "amorphous Ta₅₀C₂₅N₂₅", "what": "One extra Ag atom, put in turn into each cell's roomiest void and the roomiest that lies 4.5 Å or more from that, and the lowest way that was found out of the place in which it comes to rest. That can be the site of a host atom, which it has pushed away. These are single hops, often uphill or with neighbours moving too, and not a path across the film.", "method": "Plane-wave PAW DFT in our DFT code, in neutral cells at the host's own lattice, with a Gaussian smearing of 0.1 eV and no vibrational terms. r²SCAN relaxed the atoms to about 0.025 eV/Å, and ran climbing-image elastic bands to 0.06, at the one k-point (¼, ¼, ¼) and without the program's default test that a top has only one unstable direction. Its energies are single points with a search for lower electronic states, on a shifted 2×2×2 mesh, with a smooth cutoff centred on 510 eV, and are extrapolated to no smearing. PBEsol and RPBE have the same structures, scaled to the host's volume in that functional, with no relaxation or search of their own, so a very low barrier can come out negative. They start from r²SCAN's state, or for a foreign guest from V to Ni afresh, with a moment on it.", "search": "The learned potential PET-MAD-S 1.6 let the guest fall, up to six times, to any lower state that it found within 2 Å or behind a barrier under 0.3 eV. It then pulled it in up to 16 directions until it rested in a well 2 Å or more away, and relaxed up to six of those paths. r²SCAN ran up to four of the lowest. From r²SCAN's start, another learned potential then made bands to up to 32 points around the guest, and r²SCAN ran up to three of the lowest. Where r²SCAN met a lower start, both searches proposed again from there, for up to six rounds in all. r²SCAN's lowest band from the last start that moves the guest 1.8 Å or more is given, with any that ends in a well preferred. In 2 of the voids a like guest's result pointed to a much lower path or site, so its path, or its whole structure with this guest in its place, was tried too, with more rounds from any lower start. ", "definitions": "The solution energy is the cell's with the guest, less the host's and that of an atom of the guest's element. Where the host relaxed to a lower state once the guest was taken out, that state is the reference (host_settled_by_eV). The barrier is the path's top over its start, and the top over the element is the sum of those two. Any settling of the glass along the path counts in its top and end. An element's reference is its crystal, relaxed in each functional: face-centred cubic Ag. A rate is (kT/h) exp(−barrier/kT), with that prefactor assumed, for a guest that is already at the start. It ignores the hop back, and so is no rate of diffusion. Neighbours lie within 0.45 Å of the sum of the two covalent radii. Charges and volumes are Bader's, and are null where the program warned of unstable basins at or beside the guest, and for Be, whose charges proved erratic. Moments are Hirshfeld's, and in a host that is otherwise no magnet a small one on the cell alone may be an artefact. atoms_near lists those within 3.6 Å of the guest, by their x, y and z from it in Å. band is at the one k-point, and gives each image's distance of the guest from its start in Å, and its energy in eV. Of the other bands, an unfinished one was usually stopped as too high, so its top is no saddle, and one to no well ends under 0.05 eV below its top. band's_warnings are the program's own codes. estimated_change_at_a_relaxed_volume_eV comes from the pressures and the bulk modulus, and isn't included in any value.", "lab_check": "This missed its check. It rests on three loose measurements of Cu's activation energy, with a mark of 25% on average. The last probably includes the energy of solution, and our mean top over the element is 58% under it. We found no value that we could use for amorphous Ta–N, Ta–Si–N, Ti–Si–N, W–N or a carbide. In 32 scored cases in metallic glasses the same barrier was on average 53% off, and too low in all. So these single hops' barriers and rates shouldn't be taken for those of long-range diffusion. No solution energy was checked.", "known_errors": "Sites differ, so in nitrides and carbides a case's mean solution energy has a standard error of about 0.24 eV (34% of its typical size), and its mean barrier one of 0.23 eV (18%). In other hosts those are 0.16 eV (26%) and 0.18 eV (16%). A missed path leaves a barrier too high, and a missed site leaves a solution energy too high and usually its barrier too low. A settling of the glass that no run exposed counts as binding, and leaves a solution energy too low. The later rounds of the search lowered the first round's top by over 0.1 eV in 161 of 791 voids. In 5% of hops the motion across the top is chiefly the host's, so the barrier of the guest's own step may differ. In 15 cases, a search twice as hard from another seed moved 90 solution energies by a mean of 0.24 eV (31% of their mean size): 22 down and 14 up by over 0.1 eV, and at worst by 2.0. It moved 88 barriers by a mean of 0.29 eV (22% of their mean size): 22 down and 24 up by over 0.1 eV, and at worst by 2.5. It moved those 15 cases' mean barriers by a mean of 0.16 eV (12% of their mean size). Going from the one k-point to the mesh moved 1309 barriers of voids and vacancies by a mean of 0.05 eV (5% of their mean size), and a 3×3×3 mesh then moved 16 voids' barriers by a mean of 0.02 eV (1% of their mean size). VASP's r²SCAN, on the same structures, differed from 23 barriers by a mean of 0.005 eV (0.5% of their mean size). The test of a top's order left 13 voids' barriers unchanged, 12 of them in metallic glasses. Three more, in trial cells of nitrides, gave no comparison, as the repeat found a lower start. No larger cell was tried.", "the_host": {"cells": "3 periodic cells with no surface, chosen from four or five for a low energy and no strong Bragg peak, though so small a cell can be partly ordered or demixed. Learned potentials quenched them from the melt (NEP89, under 1 GPa, at about 800 K/ps; PET-MAD-S 1.6 at about 400 K/ps), with springs to keep hot anions from pairing. The learned PET-MAD-S 1.6 annealed each briefly and kept whichever of 370 or more local disturbances, swaps of unlike atoms among them, lowered it, and r²SCAN relaxed it to about zero stress. Such a glass can still settle further, and a deposited film can be more porous, less pure or crystalline.", "atoms_in_a_cell": {"C": 28, "N": 28, "Ta": 56}, "in_r²SCAN_without_spin": {"density_g_cm3": 13.26, "one_cell's_rough_bulk_modulus_GPa": 240, "states_at_the_Fermi_level_per_eV_and_atom": 0.29, "mean_Bader_charges_e": {"C": -1.75, "N": -1.7, "Ta": 1.73}}}, "over_the_voids": {"solution_energy_eV": {"count": 6, "mean": {"PBEsol": 1.41, "RPBE": 1.75}, "r²SCAN's_range": [1.08, 2.36], "r²SCAN's_standard_error": 0.2, "methods'_agreement_beyond_0.05_eV": {"on_each_member's_sign": {"agree": 6, "disagree": 0}, "on_each_pair's_order": {"agree": 14, "disagree": 0, "too_close_to_tell": 1}}}, "barrier_eV": {"count": 6, "mean": {"r²SCAN": 1.85, "PBEsol": 1.79, "RPBE": 1.68}, "r²SCAN's_range": [1.15, 3.85], "r²SCAN's_standard_error": 0.42, "methods'_agreement_beyond_0.05_eV": {"on_each_member's_sign": {"agree": 6, "disagree": 0}, "on_each_pair's_order": {"agree": 12, "disagree": 0, "too_close_to_tell": 3}}}, "top_over_the_element_eV": {"count": 6, "mean": {"r²SCAN": 3.59, "PBEsol": 3.2, "RPBE": 3.43}, "r²SCAN's_range": [2.23, 5.34], "r²SCAN's_standard_error": 0.45, "methods'_agreement_beyond_0.05_eV": {"on_each_member's_sign": {"agree": 6, "disagree": 0}, "on_each_pair's_order": {"agree": 14, "disagree": 0, "too_close_to_tell": 1}}}}, "voids": [{"cell": 1, "solution_energy_eV": {"r²SCAN": 2.12, "PBEsol": 1.67, "RPBE": 2.08}, "barrier_eV": {"PBEsol": 0.97, "RPBE": 1.0}, "top_over_the_element_eV": {"r²SCAN": 3.32, "PBEsol": 2.64, "RPBE": 3.09}, "end_over_start_eV": {"r²SCAN": 0.8, "PBEsol": 0.59, "RPBE": 0.62}, "log10_of_the_hop's_rate_per_s": {"100 °C": {"r²SCAN": -3.3, "PBEsol": -0.2, "RPBE": -0.7, "spread": 3.1}, "400 °C": {"r²SCAN": 4.2, "PBEsol": 5.9, "RPBE": 5.6, "spread": 1.7}}, "in_r²SCAN": {"start's_distance_from_the_void_Å": 0.4, "at_the_start": {"neighbours": {"C": {"count": 2, "shortest_Å": 2.14, "mean_Å": 2.38}, "N": {"count": 1, "shortest_Å": 2.47, "mean_Å": 2.47}, "Ta": {"count": 9, "shortest_Å": 2.67, "mean_Å": 2.97}}, "charge_e": -0.17, "volume_Å³": 16.0, "moment_μB": 0.0}, "host_atoms_displaced_over_1_Å_at_the_start": {}, "rise_in_the_cell's_pressure_on_insertion_GPa": 1.61, "estimated_change_at_a_relaxed_volume_eV": {"solution_energy": -0.05, "barrier": -0.02}, "at_the_top": {"neighbours": {"C": {"count": 2, "shortest_Å": 2.15, "mean_Å": 2.32}, "Ta": {"count": 7, "shortest_Å": 2.57, "mean_Å": 3.02}}, "charge_e": -0.08, "volume_Å³": 17.2, "moment_μB": 0.0}, "moving_most_across_the_top": "the guest", "at_the_end": {"neighbours": {"C": {"count": 1, "shortest_Å": 2.12, "mean_Å": 2.12}, "Ta": {"count": 7, "shortest_Å": 2.59, "mean_Å": 2.88}}, "charge_e": -0.56, "volume_Å³": 19.1, "moment_μB": 0.0}, "jump_Å": 3.35, "neighbours_left_behind": 10, "other_atoms_that_moved_over_1_Å": ["C 2.1", "C 1.4", "Ta 1.1"], "band": [[0.0, 0.0], [0.1, 0.25], [0.6, 0.51], [1.3, 0.54], [1.5, 0.6], [1.7, 0.42], [1.8, 0.51], [1.9, 0.96], [2.4, 1.18], [3.1, 0.89], [3.4, 0.71]], "other_bands'_tops_eV": ["2.70 (unfinished)", "3.04 (unfinished)", "4.54 (unfinished)"], "proposed_paths_that_gave_no_band": 1, "moved_with_spin": false, "rise_in_the_cell's_pressure_from_start_to_top_GPa": 0.31}}, {"cell": 1, "solution_energy_eV": {"r²SCAN": 1.49, "PBEsol": 1.32, "RPBE": 1.5}, "barrier_eV": {"r²SCAN": 3.85, "PBEsol": 3.55, "RPBE": 3.62}, "top_over_the_element_eV": {"r²SCAN": 5.34, "PBEsol": 4.87, "RPBE": 5.12}, "end_over_start_eV": {"r²SCAN": 2.59, "PBEsol": 2.36, "RPBE": 2.58}, "log10_of_the_hop's_rate_per_s": {"100 °C": {"r²SCAN": -39.1, "PBEsol": -35.0, "RPBE": -36.0, "spread": 4.1}, "400 °C": {"r²SCAN": -15.7, "PBEsol": -13.4, "RPBE": -13.9, "spread": 2.3}}, "in_r²SCAN": {"start's_distance_from_the_void_Å": 0.9, "at_the_start": {"neighbours": {"C": {"count": 1, "shortest_Å": 2.33, "mean_Å": 2.33}, "N": {"count": 1, "shortest_Å": 2.52, "mean_Å": 2.52}, "Ta": {"count": 9, "shortest_Å": 2.66, "mean_Å": 3.03}}, "charge_e": -0.35, "volume_Å³": 18.1, "moment_μB": 0.0}, "host_atoms_displaced_over_1_Å_at_the_start": {"C": 1, "Ta": 1}, "rise_in_the_cell's_pressure_on_insertion_GPa": 2.85, "estimated_change_at_a_relaxed_volume_eV": {"solution_energy": -0.16, "barrier": -0.1}, "at_the_top": {"neighbours": {"C": {"count": 1, "shortest_Å": 2.06, "mean_Å": 2.06}, "N": {"count": 1, "shortest_Å": 1.99, "mean_Å": 1.99}, "Ta": {"count": 8, "shortest_Å": 2.53, "mean_Å": 3.05}}, "charge_e": 0.12, "volume_Å³": 16.8, "moment_μB": 0.0, "atoms_near": "N -0.25 1.89 0.58; C 0.71 -1.25 -1.47; Ta 2.27 0.57 -0.98; Ta -1.98 -1.34 0.91; N -2.63 0.28 0.00; N -0.33 -1.91 1.86; Ta -1.41 1.45 2.15; Ta 0.90 -2.84 0.22; Ta 1.48 2.48 1.35; C 1.21 1.68 -2.43; Ta 0.09 0.06 -3.20; Ta -0.89 -2.56 -2.15; N 0.37 1.59 3.13; Ta -1.10 3.32 -0.55"}, "moving_most_across_the_top": "the guest", "at_the_end": {"neighbours": {"C": {"count": 3, "shortest_Å": 2.3, "mean_Å": 2.46}, "N": {"count": 1, "shortest_Å": 2.34, "mean_Å": 2.34}, "Ta": {"count": 7, "shortest_Å": 2.57, "mean_Å": 2.84}}, "charge_e": 0.11, "volume_Å³": 14.3, "moment_μB": 0.0}, "jump_Å": 4.46, "neighbours_left_behind": 9, "other_atoms_that_moved_over_1_Å": ["N 1.1", "Ta 1.0", "Ta 1.0"], "band": [[0.0, 0.0], [0.1, 0.03], [0.3, 0.07], [0.2, 0.59], [0.4, 0.88], [1.4, 2.39], [2.5, 4.01], [3.4, 3.35], [3.9, 3.03], [4.3, 3.03], [4.5, 2.65]], "other_bands'_tops_eV": ["4.29", "4.64 (unfinished)", "4.85 (unfinished)", "5.29 (unfinished)", "5.47 (unfinished)"], "proposed_paths_that_gave_no_band": 1, "moved_with_spin": false, "rise_in_the_cell's_pressure_from_start_to_top_GPa": 0.84}}, {"cell": 2, "solution_energy_eV": {"r²SCAN": 2.36, "PBEsol": 1.94, "RPBE": 2.3}, "barrier_eV": {"r²SCAN": 1.54, "PBEsol": 1.97, "RPBE": 1.44}, "top_over_the_element_eV": {"r²SCAN": 3.9, "PBEsol": 3.9, "RPBE": 3.74}, "end_over_start_eV": {"r²SCAN": 1.13, "PBEsol": 1.59, "RPBE": 1.06}, "log10_of_the_hop's_rate_per_s": {"100 °C": {"r²SCAN": -7.9, "PBEsol": -13.7, "RPBE": -6.6, "spread": 7.1}, "400 °C": {"r²SCAN": 1.6, "PBEsol": -1.6, "RPBE": 2.3, "spread": 3.9}}, "in_r²SCAN": {"start's_distance_from_the_void_Å": 0.3, "at_the_start": {"neighbours": {"C": {"count": 3, "shortest_Å": 2.39, "mean_Å": 2.48}, "N": {"count": 1, "shortest_Å": 2.23, "mean_Å": 2.23}, "Ta": {"count": 10, "shortest_Å": 2.68, "mean_Å": 3.0}}, "charge_e": -0.3, "volume_Å³": 15.7, "moment_μB": 0.0, "atoms_near": "N -0.76 0.00 2.10; C -1.65 1.50 -0.84; C 1.50 -0.66 -1.89; C 1.98 -1.29 0.97; Ta -0.03 1.08 -2.45; Ta 2.50 0.84 0.60; Ta -1.73 -1.76 1.12; Ta -0.13 -1.96 -1.89; Ta -0.25 2.80 0.07; Ta -2.45 1.15 1.31; Ta 0.96 -0.98 2.82; Ta -2.81 -0.11 -1.45; N -1.28 -0.47 -2.91; N -2.12 -2.23 -0.99; N 1.43 2.61 1.31; Ta 0.40 1.77 3.02; Ta 1.07 -3.26 1.04"}, "host_atoms_displaced_over_1_Å_at_the_start": {}, "rise_in_the_cell's_pressure_on_insertion_GPa": 2.13, "estimated_change_at_a_relaxed_volume_eV": {"solution_energy": 0.0, "barrier": -0.14}, "at_the_top": {"neighbours": {"C": {"count": 2, "shortest_Å": 2.45, "mean_Å": 2.46}, "N": {"count": 1, "shortest_Å": 2.31, "mean_Å": 2.31}, "Ta": {"count": 7, "shortest_Å": 2.53, "mean_Å": 3.03}}, "charge_e": 0.01, "volume_Å³": 17.0, "moment_μB": 0.0, "atoms_near": "N 0.56 0.48 2.19; C 0.91 -2.21 -0.53; C -2.35 0.06 0.73; Ta -0.35 -1.27 -2.16; Ta -1.17 1.50 1.68; Ta 2.34 -0.85 -1.35; Ta 1.88 -0.96 1.91; N 1.09 0.29 -2.65; C 1.82 2.28 0.19; N -1.75 0.42 -2.56; N -2.10 -2.13 -1.44; Ta 1.72 2.20 -1.93; Ta -1.77 2.66 -1.39; Ta -0.82 -3.44 -0.41"}, "moving_most_across_the_top": "the guest", "at_the_end": {"neighbours": {"C": {"count": 1, "shortest_Å": 2.28, "mean_Å": 2.28}, "N": {"count": 1, "shortest_Å": 2.4, "mean_Å": 2.4}, "Ta": {"count": 9, "shortest_Å": 2.58, "mean_Å": 2.95}}, "charge_e": -0.3, "volume_Å³": 17.0, "moment_μB": 0.0}, "jump_Å": 2.94, "neighbours_left_behind": 11, "other_atoms_that_moved_over_1_Å": ["Ta 1.2"], "band": [[0.0, 0.0], [0.0, 0.37], [0.1, 0.4], [0.3, 0.55], [0.6, 0.5], [0.9, 0.54], [1.5, 1.1], [2.2, 1.46], [2.6, 1.27], [2.9, 1.07]], "other_bands'_tops_eV": ["1.74", "1.73 (unfinished)", "1.73 (unfinished)", "3.06 (unfinished)"], "moved_with_spin": false, "rise_in_the_cell's_pressure_from_start_to_top_GPa": 1.98}}, {"cell": 2, "solution_energy_eV": {"PBEsol": 1.69, "RPBE": 2.0}, "barrier_eV": {"PBEsol": 2.23, "RPBE": 1.89}, "top_over_the_element_eV": {"PBEsol": 3.93, "RPBE": 3.89}, "end_over_start_eV": {"PBEsol": 2.02, "RPBE": 1.7}, "log10_of_the_hop's_rate_per_s": {"100 °C": {"r²SCAN": -15.1, "PBEsol": -17.3, "RPBE": -12.7, "spread": 4.6}, "400 °C": {"r²SCAN": -2.4, "PBEsol": -3.6, "RPBE": -1.0, "spread": 2.6}}, "in_r²SCAN": {"start's_distance_from_the_void_Å": 0.2, "at_the_start": {"neighbours": {"C": {"count": 1, "shortest_Å": 2.45, "mean_Å": 2.45}, "N": {"count": 1, "shortest_Å": 2.36, "mean_Å": 2.36}, "Ta": {"count": 9, "shortest_Å": 2.59, "mean_Å": 2.94}}, "charge_e": -0.44, "volume_Å³": 16.4, "moment_μB": 0.0, "atoms_near": "N -0.20 0.19 2.35; C -1.69 -0.46 -1.71; Ta 2.16 -1.11 -0.88; Ta -2.22 -1.34 0.28; Ta -1.60 1.67 -1.26; N 2.39 -0.26 1.20; Ta 1.19 1.70 1.77; C -0.07 2.87 0.19; Ta 1.41 2.11 -1.40; Ta 0.23 -0.47 -2.91; N -0.67 -2.41 1.62; Ta 1.25 -1.57 2.27; N 0.77 -2.38 -1.96; C -0.06 1.81 -2.81; C -1.52 2.91 0.65; Ta 0.15 -3.38 -0.18; C -1.79 -1.43 -2.77; Ta -2.10 1.59 2.45"}, "host_atoms_displaced_over_1_Å_at_the_start": {}, "rise_in_the_cell's_pressure_on_insertion_GPa": 2.08, "estimated_change_at_a_relaxed_volume_eV": {"solution_energy": 0.0, "barrier": -0.11}, "at_the_top": {"neighbours": {"C": {"count": 2, "shortest_Å": 2.38, "mean_Å": 2.43}, "N": {"count": 1, "shortest_Å": 2.06, "mean_Å": 2.06}, "Ta": {"count": 9, "shortest_Å": 2.51, "mean_Å": 3.11}}, "charge_e": -0.21, "volume_Å³": 16.9, "moment_μB": 0.0}, "moving_most_across_the_top": "the guest", "at_the_end": {"neighbours": {"C": {"count": 2, "shortest_Å": 2.17, "mean_Å": 2.36}, "N": {"count": 1, "shortest_Å": 2.09, "mean_Å": 2.09}, "Ta": {"count": 8, "shortest_Å": 2.64, "mean_Å": 2.97}}, "charge_e": -0.07, "volume_Å³": 16.0, "moment_μB": 0.0}, "jump_Å": 2.06, "neighbours_left_behind": 6, "other_atoms_that_moved_over_1_Å": ["Ta 1.3"], "band": [[0.0, 0.0], [0.1, 0.14], [0.4, 0.76], [0.8, 1.59], [1.4, 2.0], [1.8, 1.88], [2.1, 1.78]], "other_bands'_tops_eV": ["4.34 (to no well)", "4.26 (unfinished)", "4.39 (unfinished)", "4.58 (unfinished)", "5.17 (unfinished)"], "moved_with_spin": false, "rise_in_the_cell's_pressure_from_start_to_top_GPa": 1.63}}, {"cell": 3, "doubts": ["Some of these results are doubtful; see the notes after them."], "solution_energy_eV": {"PBEsol": 1.06, "RPBE": 1.44}, "barrier_eV": {"PBEsol": 1.02, "RPBE": 1.05}, "top_over_the_element_eV": {"PBEsol": 2.08, "RPBE": 2.49}, "end_over_start_eV": {"PBEsol": 0.83, "RPBE": 1.03}, "log10_of_the_hop's_rate_per_s": {"100 °C": {"r²SCAN": -4.7, "PBEsol": -0.9, "RPBE": -1.3, "spread": 3.8}, "400 °C": {"r²SCAN": 3.4, "PBEsol": 5.5, "RPBE": 5.3, "spread": 2.1}}, "host_settled_by_eV": {"r²SCAN": 0.38}, "in_r²SCAN": {"start's_distance_from_the_void_Å": 0.2, "at_the_start": {"neighbours": {"C": {"count": 2, "shortest_Å": 2.3, "mean_Å": 2.36}, "N": {"count": 1, "shortest_Å": 2.36, "mean_Å": 2.36}, "Ta": {"count": 10, "shortest_Å": 2.64, "mean_Å": 2.97}}, "charge_e": -0.21, "volume_Å³": 15.2, "moment_μB": 0.0, "atoms_near": "C -1.55 1.41 -0.97; N 2.17 -0.79 -0.45; C -0.22 -2.28 0.77; Ta -2.22 0.94 1.08; C 0.06 -0.66 -2.58; Ta 0.99 1.58 1.97; Ta 2.01 0.93 -1.63; Ta -0.28 -1.02 2.58; Ta 0.07 -2.45 -1.41; Ta -2.26 -0.42 -1.89; Ta -0.36 3.05 -0.25; N 2.54 1.95 0.17; Ta 1.90 -2.45 0.90; Ta -0.54 1.60 -2.83; C -0.80 1.21 2.99; Ta -2.38 -2.35 0.55"}, "host_atoms_displaced_over_1_Å_at_the_start": {"N": 1}, "rise_in_the_cell's_pressure_on_insertion_GPa": 1.87, "estimated_change_at_a_relaxed_volume_eV": {"solution_energy": -0.05, "barrier": -0.01}, "at_the_top": {"neighbours": {"C": {"count": 1, "shortest_Å": 2.43, "mean_Å": 2.43}, "N": {"count": 1, "shortest_Å": 2.4, "mean_Å": 2.4}, "Ta": {"count": 9, "shortest_Å": 2.8, "mean_Å": 3.13}}, "charge_e": -0.18, "volume_Å³": 19.0, "moment_μB": 0.0}, "moving_most_across_the_top": "N, 3.1 Å from the guest", "at_the_end": {"neighbours": {"C": {"count": 1, "shortest_Å": 2.39, "mean_Å": 2.39}, "N": {"count": 1, "shortest_Å": 2.32, "mean_Å": 2.32}, "Ta": {"count": 9, "shortest_Å": 2.73, "mean_Å": 3.12}}, "charge_e": -0.2, "volume_Å³": 19.3, "moment_μB": 0.0}, "jump_Å": 2.12, "neighbours_left_behind": 8, "other_atoms_that_moved_over_1_Å": ["Ta 2.3", "N 1.8"], "band": [[0.0, 0.0], [0.1, 0.38], [0.3, 0.62], [0.7, 0.43], [1.1, 0.39], [1.4, 0.93], [1.6, 1.05], [1.8, 1.25], [1.9, 1.41], [2.0, 1.37], [2.1, 1.32]], "other_bands'_tops_eV": ["1.88", "2.44 (unfinished)", "2.75 (unfinished)", "4.03 (unfinished)"], "moved_with_spin": false, "rise_in_the_cell's_pressure_from_start_to_top_GPa": 0.15}, "notes_on_the_results": {"doubts": ["The motion across the top is chiefly that of other atoms, so the barrier of the hopping atom's own step may differ.", "The host settled by 0.4 eV around this guest, so its cell is no longer quite the one that other guests met."]}}, {"cell": 3, "took_the_site_of_a_host_atom": "N", "doubts": ["Some of these results are doubtful; see the notes after them."], "solution_energy_eV": {"r²SCAN": 1.08, "PBEsol": 0.8, "RPBE": 1.15}, "barrier_eV": {"r²SCAN": 1.15, "PBEsol": 1.0, "RPBE": 1.09}, "top_over_the_element_eV": {"r²SCAN": 2.23, "PBEsol": 1.8, "RPBE": 2.24}, "end_over_start_eV": {"r²SCAN": 0.57, "PBEsol": 0.41, "RPBE": 0.49}, "log10_of_the_hop's_rate_per_s": {"100 °C": {"r²SCAN": -2.6, "PBEsol": -0.7, "RPBE": -1.8, "spread": 1.9}, "400 °C": {"r²SCAN": 4.5, "PBEsol": 5.6, "RPBE": 5.0, "spread": 1.1}}, "host_settled_by_eV": {"r²SCAN": 0.42}, "in_r²SCAN": {"start's_distance_from_the_void_Å": 1.4, "at_the_start": {"neighbours": {"C": {"count": 1, "shortest_Å": 2.66, "mean_Å": 2.66}, "N": {"count": 1, "shortest_Å": 2.21, "mean_Å": 2.21}, "Ta": {"count": 7, "shortest_Å": 2.57, "mean_Å": 2.88}}, "charge_e": -0.69, "volume_Å³": 19.5, "moment_μB": 0.0}, "host_atoms_displaced_over_1_Å_at_the_start": {"N": 4}, "rise_in_the_cell's_pressure_on_insertion_GPa": 2.33, "estimated_change_at_a_relaxed_volume_eV": {"solution_energy": -0.08, "barrier": 0.02}, "at_the_top": {"neighbours": {"N": {"count": 1, "shortest_Å": 2.19, "mean_Å": 2.19}, "Ta": {"count": 7, "shortest_Å": 2.54, "mean_Å": 2.83}}, "charge_e": -0.67, "volume_Å³": 19.2, "moment_μB": 0.0}, "moving_most_across_the_top": "the guest", "at_the_end": {"neighbours": {"C": {"count": 1, "shortest_Å": 2.25, "mean_Å": 2.25}, "Ta": {"count": 9, "shortest_Å": 2.52, "mean_Å": 2.95}}, "charge_e": -0.66, "volume_Å³": 18.5, "moment_μB": 0.0}, "jump_Å": 2.9, "neighbours_left_behind": 5, "other_atoms_that_moved_over_1_Å": ["N 2.2", "N 1.2"], "band": [[0.0, 0.0], [0.1, 0.14], [0.3, 0.71], [0.3, 0.62], [0.5, 0.46], [1.3, 1.1], [2.9, 0.56]], "other_bands'_tops_eV": ["1.73 (unfinished)", "1.76 (unfinished)", "4.14 (unfinished)"], "moved_with_spin": false, "rise_in_the_cell's_pressure_from_start_to_top_GPa": -0.3}, "notes_on_the_results": {"doubts": ["The host settled by 0.4 eV around this guest, so its cell is no longer quite the one that other guests met."]}}], "run_times": ["a search for paths on the learned potential PET-MAD-S 1.6 (113 atoms): 4,191 s on 16 vCPUs (AMD EPYC).", "r²SCAN relaxations and elastic bands in our DFT code, for a guest in a void, 12 runs (113 atoms): 51 to 117 s each on one H200.", "searches for saddles and their ends with a learned potential, and not DFT, 10 runs (113 atoms): 31 to 101 s each on one shared H100.", "searches for lower electronic states, and single points in r²SCAN, PBEsol and RPBE, in our DFT code, 9 runs (112 to 113 atoms): 43 to 121 s each on one H100.", "r²SCAN relaxations and elastic bands in our DFT code, for a guest in a void, 10 runs (113 atoms): 26 to 101 s each on one H100.", "a search for paths on the learned potential PET-MAD-S 1.6, 4 runs (113 atoms): 1,204 to 2,926 s each on 4 vCPUs (AMD EPYC, AMD EPYC 9755, Intel Xeon).", "r²SCAN relaxation of an element's crystal in our DFT code (1 atoms): 8 s on 8 vCPUs (AMD EPYC).", "PBEsol relaxation of an element's crystal in our DFT code (1 atoms): 6 s on 8 vCPUs (AMD EPYC).", "RPBE relaxation of an element's crystal in our DFT code (1 atoms): 7 s on 8 vCPUs (AMD EPYC).", "searches for lower electronic states, and single points in r²SCAN, PBEsol and RPBE, in our DFT code, 2 runs (112 atoms): 37 to 47 s each on one H200."]}